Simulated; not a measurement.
{"step": "N(CH3)2* + NH3* → HN(CH3)2* + NH2*", "face": "TiN(100)", "about": "Part of a network of reactions for the thermal atomic layer deposition of TiN on itself. The slab was cut from the crystal at rev-vdW-DF2's lattice (a = 4.230 Å), and is 6.4 Å thick, with its lowest 50% of atoms held and N and Ti outermost. In rev-vdW-DF2 it had the lowest surface energy of 6 endings with the film's own formula, of 6 low-index faces that aren't polar, each in its smallest cell. In rev-vdW-DF2's tests of this slab with Cl, CO and an adatom, a finer k-mesh than the energies' moved an energy of adsorption by up to 0.03 eV (1.4%), a wider cell (where the site was the same) by 0.010 eV (0.5%), and more held layers by 0.12 eV (6.2%), where the percentages are of those energies' mean size. Its low work function can bring the program's warning of density in the vacuum, but 7.5 Å more vacuum moved the energies of NH₃, NH₂ and Br by under 0.001 eV (0.1% of their binding). Vibrations are taken on a rigid slab, so by the reduced mass the stretch of a bond to one of its N, other than H's, can be a quarter or more too low.", "method": "Plane-wave PAW DFT in our DFT code. rev-vdW-DF2 made the structures and vibrations, from starts that learned potentials proposed, and r²SCAN+rVV10, optB88-vdW and RPBE are single points on those structures. optB88-vdW is close kin to rev-vdW-DF2, so their agreement shows little, and RPBE has no dispersion, so it binds large fragments too weakly. A star marks what is adsorbed. Each fragment is alone in its cell on a clean face, where a film that grows is crowded and rough. Energies are electronic, with no zero-point energy unless they say so. The slab is Ti48N48, with its lowest 48 atoms held, in a cell of 1.07 nm² by 22.5 Å, with a dipole correction. Its k-mesh is 2×2 shifted for structures and 3×3 for energies, which are extrapolated from a Gaussian smearing of 0.2 eV. Each energy had a search for lower electronic states. rev-vdW-DF2's also tested for a magnet, and the other methods have spin only where it found one. Wavenumbers are with the slab held still, so by the reduced mass the stretch of a bond to one of its atoms is too low, by up to about half where that atom is much the lighter. Reactants and products are each at their lowest found, and apart, from runs that aren't among those timed here. Atoms count as bonded within 1.22 times the sum of their covalent radii plus 0.1 Å, and hollows of different stacking aren't told apart.", "search": "The learned potential PET-MAD began 18 scans and 40 guesses with the bonds half made, and refined the lowest, which it also tried at 24 other places. Another learned potential climbed from 32 copies of the lowest tops. DFT tried 1 of the lowest paths, and a lower one may exist. Moves between sites and conformers are taken to be faster than the step. One calculator jumped between all these structures, which is the likely cause of any warning on its trajectory's energy.", "known_errors": ["Against 15 barriers of small molecules on Ru, Rh, Ir and NiAl, derived from measurements (three are those of functionals that match molecular beams, one of them RPBE), the mean absolute error was 0.41 eV (46% of the mean size) in rev-vdW-DF2, 0.50 (55%) in r²SCAN+rVV10, 0.35 (39%) in optB88-vdW and 0.16 (18%) in RPBE. On average rev-vdW-DF2 put the 7 from the gas 0.56 eV (77%) too low, the 5 splittings on the surface 0.29 eV (31%) too low and the 3 recombinations 0.28 eV (22%) too high. In rev-vdW-DF2, 29 differences between them of over 0.2 eV (0.87 on average) were 58% off, and 86% had the right sign. So rev-vdW-DF2 missed our pass mark (0.2 eV and 25%, with differences under 50% off and 85% right in sign). RPBE met it. Trends between faces are barely tested. No measured case had a halogen, a precursor or a large ligand, or was on Mo or a silicide.", "A random 162 steps were searched again on PET-MAD alone, about three times as hard and from another seed. In rev-vdW-DF2 its top was over 0.1 eV lower (about 14% of a typical barrier) in 24, and that much higher in 11. Only 10 of the lower ones were converged saddles that lead to the products, and those were at most 0.5 eV lower.", "As a test of the program alone, VASP made r²SCAN+rVV10 single points on the same structures for 1099 steps of smaller fragments without spin. Its barriers differed from our DFT code's by a mean 0.004 eV (0.6% of their mean size), and by at most 0.03."], "outcome": "The top is a saddle that was converged on DFT's forces, with a negative curvature along its mode. DFT relaxations from its two sides gave the structures before and after it. Those could stop at 0.05 eV/Å, so either may be a shelf and no true minimum.", "top_above_the_reactants_eV": {"rev-vdW-DF2": -0.11, "r²SCAN+rVV10": -0.15, "optB88-vdW": -0.1, "RPBE": 0.04, "range": "0.19 eV, of values near zero (0.05 eV without RPBE)"}, "reaction_energy_eV": {"rev-vdW-DF2": 0.13, "r²SCAN+rVV10": 0.1, "optB88-vdW": 0.11, "RPBE": 0.12, "range": "0.03 eV, 26% of their mean size (0.03 eV without RPBE)", "signs": "agree"}, "rates": {"about": "By transition-state theory, at kT/h over the highest in free energy of the top and the two sides, with no tunnelling, diffusion or count of equivalent paths. Where two fragments meet, a constant is per site, and is to be multiplied by both coverages. The adsorbate's atoms vibrate harmonically on a rigid slab, with imaginary modes and those under 50 cm⁻¹ raised to that, which understates the entropy of what is loosely bound.", "°C": [200, 300, 400], "forward": {"rev-vdW-DF2_zero_point_change_to_the_top_eV": -0.09, "rev-vdW-DF2_prefactor_over_the_top_at_300_°C_per_s": "1.9e+11", "log10_rate_constant_per_s": {"rev-vdW-DF2": [10.8, 11.1, 11.4], "r²SCAN+rVV10": [11.1, 11.4, 11.6], "optB88-vdW": [11.0, 11.3, 11.6], "RPBE": [10.9, 11.2, 11.5], "range": [0.3, 0.3, 0.2], "range_without_RPBE": [0.3, 0.3, 0.2]}}, "backward": "In every method its free energy only falls, so it's at the theory's ceiling of kT/h, about 1e13 per s."}, "in_rev-vdW-DF2": {"apart": {"N(CH3)2*": "N to 1 Ti", "NH3*": "N to 1 Ti", "HN(CH3)2*": "N to 1 Ti", "NH2*": "N to 1 Ti"}, "along_the_path": {"before": {"eV_against_the_top_on_the_structures_mesh": -0.16, "parting_N10–H13_Å": 1.06, "forming_N5–H13_Å": 1.86, "bonded": "N to 1 Ti (×2)"}, "top": {"eV_against_the_top_on_the_structures_mesh": 0.0, "parting_N10–H13_Å": 1.31, "forming_N5–H13_Å": 1.3, "bonded": "N to 1 Ti (×2)"}, "after": {"eV_against_the_top_on_the_structures_mesh": -0.12, "parting_N10–H13_Å": 1.76, "forming_N5–H13_Å": 1.07, "bonded": "N to 1 Ti (×2)"}}, "at_the_top": {"bonds_to_the_slab_Å": {"N5–Ti(s)": [2.17], "N10–Ti(s)": [2.15]}, "own_bonds_Å": {"C1–N5": 1.46, "N5–C6": 1.46, "N5–H13": 1.3, "N10–H13": 1.31}, "bader_charge_e": -0.6, "bader_charges_e": {"C1": 0.34, "N5": -1.08, "C6": 0.34, "N10": -1.16}, "work_function_eV": {"clean": 3.17, "with_it": 3.04}, "d_band_centre_of_the_bonded_atoms_when_clean_eV": 0.79, "largest_move_of_a_slab_atom_Å": 0.17, "wavenumbers_cm-1": "981i 65 111 115 168 202 230 256 257 279 388 457 470 559 612 689 915 1022 1062 1118 1127 1191 1371 1399 1412 1415 1431 1434 1444 1543 1650 2852 2860 2904 2907 2933 2934 3360 3442", "structure_Å": "C1 0.00 0.00 2.89; H2 -0.88 -0.49 2.44; H3 0.84 -0.72 2.86; H4 -0.24 0.20 3.96; N5 0.30 1.23 2.18; C6 1.33 1.99 2.89; H7 1.43 2.99 2.44; H8 2.32 1.50 2.86; H9 1.05 2.14 3.96; N10 -1.87 2.69 2.15; H11 -2.65 2.23 2.63; H12 -1.74 3.59 2.62; H13 -0.78 1.96 2.23; Ti(s) 0.46 1.13 0.01; Ti(s) -2.04 2.79 0.01"}}, "notes": ["In rev-vdW-DF2, r²SCAN+rVV10, optB88-vdW, RPBE the top lies below the reactants or the products, so the barrier is only the rise to the higher of those."], "notes_on_the_results": {"doubts": ["The minimum just after the top lies 0.38 eV below the products apart, so the way back from there is that much higher.", "The minimum just before the top, with the reactants side by side, lies 0.29 eV below them apart, so the barrier from there is that much higher."]}, "run_times": ["a search for a fragment's poses with the learned potential PET-MAD (105 atoms): 647 s on 16 vCPUs (AMD EPYC).", "a search for a step's saddles with the learned potential PET-MAD (109 atoms): 1,091 s on 16 vCPUs (AMD EPYC).", "rev-vdW-DF2 search for a saddle and its ends in our DFT code, with the learned potential PET-MAD choosing the steps (109 atoms): 259 s on 16 vCPUs (AMD EPYC).", "rev-vdW-DF2 relaxation of a slab in our DFT code (96 atoms): 72 s on 16 vCPUs (Intel Xeon).", "rev-vdW-DF2 single point on a slab in our DFT code, with a search for lower electronic states, 3 runs (96 to 109 atoms): 50 to 358 s each on 16 vCPUs (AMD EPYC, Intel Xeon).", "r²SCAN+rVV10 single point on a slab in our DFT code, with a search for lower electronic states, 2 runs (96 to 109 atoms): 131 to 225 s each on 16 vCPUs (AMD EPYC, Intel Xeon).", "optB88-vdW single point on a slab in our DFT code, with a search for lower electronic states, 2 runs (96 to 109 atoms): 50 to 105 s each on 16 vCPUs (AMD EPYC, Intel Xeon).", "RPBE single point on a slab in our DFT code, with a search for lower electronic states, 2 runs (96 to 109 atoms): 47 to 78 s each on 16 vCPUs (AMD EPYC, Intel Xeon).", "searches for saddles and their ends with a learned potential, and not DFT (109 atoms): 9 s on one shared H100.", "rev-vdW-DF2 force constants of an adsorbate by finite differences in our DFT code, 3 runs (109 atoms): 397 to 682 s each on 16 vCPUs (AMD EPYC, Intel Xeon)."]}